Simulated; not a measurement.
{"series": "Al through openings in monolayer GaSe", "what_changes": "the opening", "about": "These values are gathered from the members' own records, and the series may have further members that aren't given here. A pair of members is compared in the methods that have both. The methods disagree on it if two put it in opposite orders, each by more than any stated margin, and it's otherwise too close to tell if one is within that margin. Signs are counted likewise. A percentage is null where the mean size is within the margin. Agreement between methods doesn't show that they're right.", "quantities": [{"quantity": "the atom's binding energy in the deepest minimum that was found at the opening with the sheet's atoms in their places, from the free atom (positive where it binds), in eV", "methods_and_checks": ["Plane-wave PAW DFT in our DFT code, on a neutral, free-standing sheet. r²SCAN+rVV10 (in TaS₂ and NbS₂, rev-vdW-DF2) relaxed the minima and paths, which the learned potential PET-MAD-S 1.6 proposed, and the other functionals are single points at its structures. The barriers are unchecked, as we found no measured one for a metal's passage through a known opening. Against related measurements, mostly on supported sheets or bulk crystals, r²SCAN+rVV10 missed two of our marks. Taking a top under the free atom's energy plus 0.3 eV as passable, it gave 4 of 5 reported outcomes (3 of them inferred with DFT's help), but not the only one that was blocked, Au at bilayer silica. For K on graphene it gave a binding 46% (0.46 eV) stronger, and a height just over 7% lower, than those on graphite, against marks of 25% and 7%. It met our marks on 6 bond lengths in graphene's holes (1.2% off on average; 4 are EXAFS fits of N-doped carbon powders) and on adatoms' sites and magnetism (5 of 6 right, but not Co's site). The search can miss a lower path or minimum. A second one, with other random starts and twice the effort, moved 5 of 58 random cases' barriers by over 0.1 eV: one down by 0.4 eV (53%), and four up by 8 to 14%. Another learned potential led DFT to a barrier over 0.1 eV lower in 2 of 27 (by 4 to 5%), and to such a deeper minimum in 1 of 28 (by 7% of its binding). Cells about twice as large moved 10 barriers by 0.05 eV on average (1.5% of their mean, but 45% of the smallest), and their binding energies by up to 7%, though the cases that depend most on the k-mesh weren't among them. In 4 cases VASP, on the same structures, differed by up to 0.02 eV in the barrier (at most 8%) and up to 0.13 eV in the binding energy (29% of that one)."], "members": [{"member": "no defect", "note": "The finer k-mesh moved r²SCAN+rVV10's binding energy from 0.94 to 0.79 eV, so it probably depends on the cell's size too.", "r²SCAN+rVV10": 0.79, "HSE06+rVV10": 0.85, "rev-vdW-DF2": 0.98, "RPBE": 0.57}, {"member": "one Se vacancy in the upper face", "note": "In r²SCAN+rVV10 a minimum with an atom of the sheet out of its place lies 0.8 eV deeper. The finer k-mesh moved r²SCAN+rVV10's barrier from 1.50 to 1.78 eV, so it probably depends on the cell's size too.", "r²SCAN+rVV10": 2.9, "HSE06+rVV10": 2.9, "rev-vdW-DF2": 2.32, "RPBE": 1.82}], "agreement": {"margin": 0.1, "all methods": {"on_each_member's_sign": {"agree": 2, "disagree": 0}, "on_each_pair's_order": {"agree": 1, "disagree": 0}}, "HSE06+rVV10 against r²SCAN+rVV10": {"on_each_member's_sign": {"agree": 2, "disagree": 0}, "on_each_pair's_order": {"agree": 1, "disagree": 0}, "mean_difference": 0.03, "mean_absolute_difference_as_percent_of_the_mean_size": 1.6, "mean_absolute_difference_in_changes_between_members_as_percent_of_their_mean_size": 2.8}, "rev-vdW-DF2 against r²SCAN+rVV10": {"on_each_member's_sign": {"agree": 2, "disagree": 0}, "on_each_pair's_order": {"agree": 1, "disagree": 0}, "mean_difference": -0.195, "mean_absolute_difference_as_percent_of_the_mean_size": 20.9, "mean_absolute_difference_in_changes_between_members_as_percent_of_their_mean_size": 36.5}, "RPBE against r²SCAN+rVV10": {"on_each_member's_sign": {"agree": 2, "disagree": 0}, "on_each_pair's_order": {"agree": 1, "disagree": 0}, "mean_difference": -0.65, "mean_absolute_difference_as_percent_of_the_mean_size": 35.2, "mean_absolute_difference_in_changes_between_members_as_percent_of_their_mean_size": 40.8}}}]}